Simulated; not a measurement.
{"formula": "Nd2Zr2O7", "space_group": "Fd-3m", "property": "elastic stiffness", "method": {"name": "r²SCAN, from the stresses under strains of about 1% with the atoms relaxed, at 0 K", "program": "our DFT code", "known_error": "In our tests of r²SCAN on semiconductors and insulators without moments, the bulk modulus was typically 6% from the measured one (167 crystals), and the shear modulus 4%, mostly too high (57)."}, "notes": ["The constants are the independent ones, in Voigt's notation.", "The first three moduli are a polycrystal's, as Hill's means of Reuss's and Voigt's bounds, and they give the sound speeds and the Debye temperature. The hydrostatic bulk modulus is a single crystal's, in the limit of zero pressure. The minimum conductivity is Cahill's estimate of what vibrations alone would carry in the same solid fully disordered, at high temperature, and isn't the crystal's.", "An elastically stable crystal can still have unstable vibrations.", "With 4f held in the core, any softening from those electrons' order or their response to a strain is left out. In our tests on 19 such crystals of trivalent lanthanides, eight of them elements, the bulk modulus was typically 4% from the measured one.", "The remaining notes are on the crystal's structure and ground state.", "Nd is calculated as trivalent, with its 4f electrons held in the core, so their moment and levels are left out. Its PAW file is pslibrary's, regenerated with an added f projector that was set by agreement with VASP.", "The gap in r²SCAN is usually too narrow, but the 4f levels that are left out, above all Pr's and Tb's, can really lie inside a wide gap, and make the real one narrower still."], "caution": "The crystal's structure or ground state is in some doubt; see the notes after the results.", "values": {"bulk_modulus_GPa": 176, "shear_modulus_GPa": 94.3, "young_modulus_GPa": 240, "poisson_ratio": 0.27, "elastically_stable": true, "elastic_constants_GPa": {"C11": 299, "C12": 114, "C44": 95.6}, "density_g_per_cm3": 6.3, "hydrostatic_bulk_modulus_GPa": 176, "bulk_modulus_bounds_GPa": [176, 176], "shear_modulus_bounds_GPa": [94.3, 94.4], "universal_anisotropy_index": 0.0, "bulk_over_shear_modulus": 1.86, "young_moduli_along_x_y_z_GPa": [236, 236, 236], "linear_compressibilities_along_x_y_z_per_TPa": [1.9, 1.9, 1.9], "longitudinal_sound_speed_km_per_s": 6.91, "transverse_sound_speed_km_per_s": 3.87, "mean_sound_speed_km_per_s": 4.31, "debye_temperature_K": 532, "minimum_lattice_thermal_conductivity_W_per_m_K": 1.4}, "measured": ["The measured isotropic shear modulus is 86 GPa (quoted by Lan et al., arXiv:1503.03875, 2015). In a magnet, the spins and their domains can soften a measured modulus.", "The measured isotropic Young's modulus is 219 GPa (quoted by Lan et al., arXiv:1503.03875, 2015). In a magnet, the spins and their domains can soften a measured modulus.", "The measured isotropic Poisson's ratio is 0.271 (quoted by Lan et al., arXiv:1503.03875, 2015).", "The measured Debye temperature is 514 K, fitted between 9.5 and 16 K, from the heat capacity's T³ term, on a polycrystal (Xu et al., arXiv:1511.02749, 2015).", "Crystals usually soften as they warm, so a modulus that is measured at room temperature tends to lie below the true one at 0 K.", "Measured: Debye temperature 514 K (pyrochlore, powder, calorimetric, heat capacity).", "Measured: Poisson's ratio 0.271 (powder).", "Measured: Young's modulus 162 GPa (293 K).", "Measured: bulk modulus 140 GPa (powder, high-pressure X-ray diffraction).", "Measured: bulk modulus 145 GPa (powder, high-pressure X-ray diffraction).", "Measured: density 6.34 g/cm³.", "Measured: shear modulus 86 GPa (powder)."], "structure": {"origin_choice": 2, "cell": {"a": 10.709}, "sites": [["Nd", "16c", 0, 0, 0], ["Zr", "16d", 0.5, 0.5, 0.5], ["O", "8a", 0.125, 0.125, 0.125], ["O", "48f", 0.4157, 0.125, 0.125]], "relaxed_in": "r²SCAN", "starting_structure": "a measured one from the Crystallography Open Database"}, "ground_state": {"method": "r²SCAN", "program": "our DFT code", "energy_above_hull_meV_per_atom": 0, "magnetic_order_without_4f_moments": "none"}, "notes_on_the_results": {"notes": ["The remaining notes are on the crystal's structure and ground state.", "Learned potentials relaxed some other structures of this formula and put them higher, and DFT didn't calculate them, so one may still be lower."]}, "run_times": {"this_property": ["Our DFT code, r²SCAN relaxation in a fixed cell for the elastic constants, 2 runs (22 atoms, 4×4×4 k-mesh, 3 steps): 19 to 20 s each on 4 vCPUs (AMD EPYC 9R45)."]}}